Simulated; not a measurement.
{"formula": "RuSe2", "space_group": "C2/m", "property": "effective masses", "method": {"name": "r²SCAN+rVV10 without spin–orbit coupling or phonons, as the bare bands' conductivity masses, averaged over each edge's carriers at 300 K", "program": "The DFT code and BoltzTraP2 26.3.1", "known_error": "We have no test on the edges of a gap that may lie between d levels, whose masses depend strongly on the functional."}, "notes": ["The layers lie in the bc plane.", "A carrier's mass is the harmonic mean over directions.", "The distance to the next band is the least at one k-point, among the states within 0.1 eV of the edge.", "Coordinates of k are in the reciprocal axes of the conventional cell."], "caution": "Some of these results are doubtful; see the notes after them.", "structure": {"cell": {"a": 12.323, "b": 3.567, "c": 5.738, "beta": 101.46}, "sites": [["Ru", "4i", 0.2487, 0, 0.3018], ["Se", "4i", 0.147, 0, 0.8657], ["Se", "4i", 0.3864, 0, 0.6536]], "relaxed_in": "r²SCAN+rVV10", "starting_structure": "a calculated one from the Alexandria database"}, "values": {"electron_mass_mₑ": 1.8, "electron_masses_by_direction_mₑ": {"at 21° from [10−1]": 1.4, "along b": 1.7, "at 19° from [101]": 2.5}, "electron_mass_within_layers_mₑ": 1.7, "electron_density_of_states_mass_mₑ": 3.3, "effective_density_of_conduction_states_at_300_K_per_cm3": 1.5e+20, "conduction_bottom_at": "near k = (0, 0.4, 0)", "distance_to_the_next_conduction_band_eV": 0.34, "hole_mass_mₑ": 0.68, "hole_masses_by_direction_mₑ": {"along a": 0.49, "normal to the ab plane": 0.6, "along b": 1.4}, "hole_mass_within_layers_mₑ": 0.83, "hole_density_of_states_mass_mₑ": 1.2, "effective_density_of_valence_states_at_300_K_per_cm3": 3.4e+19, "valence_top_at": "near k = (0.16, 0, −0.21)", "distance_to_the_next_valence_band_eV": 0.48}, "ground_state": {"method": "r²SCAN+rVV10", "program": "dft", "energy_above_hull_meV_per_atom": 139, "magnetic_order": "none"}, "notes_on_the_results": {"notes": ["The gap of these bands, 0.34 eV, is well under HSE06's with spin–orbit coupling, 0.67, but HSE06 can overstate the gaps of such compounds, so either may be the nearer.", "The remaining notes are on the crystal's structure and ground state.", "The crystal lies 139 meV per atom above another structure of this formula, a measured one (COD 9014395) in space group Pa-3.", "In r²SCAN+rVV10, a gap as narrow as this crystal's is often half the real one, or less."]}, "run_times": {"this_property": ["r²SCAN+rVV10 single point with band energies, 2 runs (6 atoms, 200 k-points): 11 s (bands at 2 k-points) and 13 s (bands at 121 k-points) on 4 vCPUs.", "r²SCAN+rVV10 single point with band energies, 4 runs (6 atoms, 200 k-points): from 8 s (bands at 291 k-points) to 12 s (bands at 320 k-points) on 16 vCPUs, summing to 36 s.", "BoltzTraP2, band interpolation and Boltzmann transport (6 atoms, 3 bands, 629 irreducible k-points): 9 s on 4 vCPUs (AMD EPYC).", "Together these used 12 vCPU-minutes."]}}